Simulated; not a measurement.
{"formula": "Ca2AuZnN", "space_group": "P2_1/m", "property": "optical response and colour of a metal", "method": {"name": "r²SCAN", "program": "dft", "known_error": "In our tests on 21 metals, its reflectance near 633 nm missed the measured one by 4 percentage points in the median, but by 19 to 28 in copper, TiN and AuAl₂, and in an earlier test by 38 in VN."}, "notes": ["The spectrum is that of independent particles, without local fields or spin–orbit coupling. The free electrons' damping isn't calculated, but taken as 0.1 eV. The transitions between bands are smeared by 0.1 eV, and their lifetimes, which would smooth peaks and dips, are left out.", "A reflectance is a flat surface's at normal incidence, and the colour is that of its mirror reflection in daylight. They and ε are means over polarisations. The film is free-standing and has that mean ε, and the sunlight is AM1.5G. The sphere is far smaller than the wavelength, and a value for a range is a mean over photon energy. The dip is the lowest clear local minimum from 390 to 750 nm, and its place is only rough.", "r²SCAN puts the filled d bands of Au too high, so any transitions from them begin too low, in a true metal by some tenths of an eV.", "The lowest plasmon is taken as the first energy at which ε₁ rises through zero with an ε₂ under 2, or under 5 if that zero is sharp. The strongest peak of energy loss can lie far higher. Over 8 eV ε₁ often grazes zero, so the plasmon can be many eV wide, and another zero could have counted. Its energy hasn't been tested against measurement."], "structure": {"cell": {"a": 7.33, "b": 3.638, "c": 7.796, "beta": 112.32}, "sites": [["Ca", "2e", 0.126, 0.25, 0.3722], ["Ca", "2e", 0.1991, 0.25, 0.9927], ["Au", "2e", 0.6713, 0.25, 0.2919], ["Zn", "2e", 0.5632, 0.25, 0.6438], ["N", "2e", 0.8432, 0.25, 0.8145]], "relaxed_in": "r²SCAN", "starting_structure": "a calculated one from the Alexandria database"}, "values": {"unscreened_plasma_energy_of_free_electrons_eV": 3.4, "least_unscreened_plasma_energy_over_polarisations_eV": 1.62, "polarisation_of_plasmon_and_onset": "in the direction in which the crystal conducts best", "lowest_plasmon_eV": 9.89, "interband_onset_eV": null, "reflectance_percent": {"450 nm": 39, "550 nm": 34, "633 nm": 42, "650 nm": 45}, "permittivity_at_633_nm": {"ε1": 2.4, "ε2": 6.0}, "dip_in_reflectance": {"wavelength_nm": 400, "reflectance_percent": 30}, "interband_ε2": {"0.5 eV": 21, "0.75 eV": 16, "1 eV": 10, "1.25 eV": 12, "1.5 eV": 9.0, "2 eV": 5.8, "3 eV": 6.6, "5 eV": 5.5}, "colour_CIELAB": {"L*": 67, "a*": 2, "b*": -3, "C*": 3}, "sunlight_absorbed_by_an_opaque_piece_percent": 55, "daylight_through_a_10_nm_film_percent": 47, "width_of_hyperbolic_range_eV": 0.24, "absorption_of_a_small_sphere_in_water_um2_per_um3": {"400 to 700 nm": 24, "700 to 1350 nm": 7.0}, "mean_interband_ε2_from_800_to_2500_nm": 13}, "ground_state": {"method": "r²SCAN", "program": "dft", "energy_above_hull_meV_per_atom": 53, "magnetic_order": "none"}, "notes_on_the_results": {"notes": ["The free electrons' plasma energy is 3.40 eV (5.0 along b, 2.6 along a and 1.6 perpendicular to the ab plane). The plasmon is given for light polarised in the direction in which the crystal conducts best. That polarisation's ε₁ first rises through zero at 2.18 eV, but with an ε₂ of 4.2 that is too damped to count as a plasmon. With such a loss a zero counts only if its width is under a fifth of its energy, and this one's width is 0.69 eV. The lowest zero that is sharp, or has little loss, is the plasmon at 9.89 eV.", "Up to 8 eV, the mean ε₂ of the transitions between bands has local peaks of 24 at 0.6 eV, 11 at 2.5 eV and 8.7 at 3.4 eV. For light polarised in the direction in which the crystal conducts best, the ε₂ of the transitions between bands is already over 1 at 0.3 eV, the lowest energy that is looked at, so no onset is given. A clear window, in which it stays under 1 just above the plasmon, is looked for only where the plasmon lies under 5 eV.", "At 633 nm, by axis, ε is −3.7 + 3.1i along b, 2.5 + 10i at 33° from c and 8.4 + 4.9i at 56° from a. Depending on the polarisation, the reflectance runs from 28 to 59%, a contrast of 31 points.", "Between 0.5 and 5 eV, a small sphere of it in water absorbs with its most prominent peak at 1.96 eV, where its cross-section for each volume is 30 μm² per μm³ and ε is −3.6 + 3.1i for the polarisation that absorbs most. By 5 eV that cross-section has risen further, to 70. The sphere's plasmon needs ε₁ near −3.5 and a small ε₂.", "From 1.74 eV to 1.98 eV the crystal is hyperbolic: ε₁ is negative for one polarisation and positive for another, and in both larger in size than ε₂. The loss matters least at 1.89 eV, where ε is −5.3 + 3.3i along b and 7.7 + 4.9i at 54° from a. Its lower end is set by the positive ε₁, and just beyond it ε is 7.8 + 8.4i at 39° from c. Its upper end is set by the negative ε₁, and just beyond it ε is −3.0 + 3.2i along b."]}, "run_times": {"this_property": ["r²SCAN single point with independent-particle optics (10 atoms, 300 k-points, 150-point k-mesh for the optics, 134 bands, k·p interpolation between the k-points): 65 s on 4 vCPUs (AMD EPYC)."]}}